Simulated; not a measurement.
{"formula": "La5Ir2Sb", "space_group": "I4/mcm", "property": "relaxed structure and formation energy", "method": {"name": "r²SCAN", "program": "dft", "known_error": "On alloys and other crystals with few anions or none in our tests, it missed measured formation enthalpies by 0.05 eV per atom and volumes by 1.5% on average. Its competing phases and elements may have used any of our builds. Put on one zero, their energies agreed within 0.13 meV per atom in nine of ten, but about one magnetic run in fifty ended in another state."}, "notes": ["A learned potential took the relaxation's first steps, and DFT finished it. No distortion of lower symmetry was looked for, except any that an order of spins or orbitals brings, so the crystal may be unstable against one.", "The values with spin–orbit coupling rest on a further run, with no atom moved and the spins started along c. All the others leave it out.", "The hull is built from a list of measured and predicted phases of these elements, in the same method. Most of those were relaxed by a learned potential and then loosely by DFT, which in a few left the potential's cell as it was.", "In our tests the cohesive energies of 22 transition metals missed by 0.4 eV per atom on average, and a compound carries its elements' errors in proportion.", "The states at the Fermi level are averaged over about 0.1 eV.", "A label such as La1 counts that element's sites, in the structure's order.", "The formation energy is relative to double hcp La, fcc Ir and rhombohedral Sb.", "Our list of phases has no other structure of this formula, so none was compared."], "caution": "Some of these results are doubtful; see the notes after them.", "values": {"formation_energy_eV_per_atom": -0.892, "energy_above_hull_meV_per_atom": 23, "cohesive_energy_eV_per_atom": 5.45, "band_gap_eV": 0.0, "states_at_fermi_level_per_eV_per_atom": 0.78, "unenhanced_sommerfeld_coefficient_mJ_per_K2_per_mol_of_atoms": 1.83, "density_g_per_cm3": 8.55, "volume_Å3_per_atom": 29.15, "magnetic_order": "ferromagnetic", "kind_of_order_is_decided_in_this_method": false, "net_moment_μB_per_formula_unit": 0.39, "formation_energy_with_spin_orbit_eV_per_atom": -0.885, "band_gap_with_spin_orbit_eV": 0.0, "states_at_fermi_level_with_spin_orbit_per_eV_per_atom": 0.76, "dimensions_of_bonding": 3, "is_polar": false, "nearest_neighbours_Å": {"La–Ir": 2.96, "La–Sb": 3.48}, "neighbours": {"La1": "4 Ir at 3.15 Å, 2 Sb at 3.49 Å and 8 La at 3.59 Å", "La2": "3 Ir (1 at 2.96 and 2 at 3.08 Å), 2 Sb at 3.48 Å and 5 La at 3.59 to 3.89 Å", "Ir": "8 La (2 at 2.96, 4 at 3.08 and 2 at 3.15 Å) and 1 Ir at 3.29 Å", "Sb": "10 La (8 at 3.48 and 2 at 3.49 Å)"}, "lowest_mixture_of_other_formulas": [{"formula": "La3IrSb", "space_group": "Pnma", "share_of_atoms": 0.625, "formation_energy_eV_per_atom": -1.055, "structure_is_by_analogy": true}, {"formula": "La2Ir", "space_group": "Pnma", "share_of_atoms": 0.375, "formation_energy_eV_per_atom": -0.685, "structure_is_from": "Alexandria"}], "energy_above_that_mixture_meV_per_atom": 23}, "structure": {"cell": {"a": 8.178, "c": 13.947}, "sites": [["La", "4c", 0, 0, 0], ["La", "16l", 0.1586, 0.6586, 0.133], ["Ir", "8h", 0.3579, 0.8579, 0], ["Sb", "4a", 0, 0, 0.25]], "relaxed_in": "r²SCAN", "before_relaxation": {"source": "a calculated one from the Alexandria database", "space_group": "I4/mcm", "cell": {"a": 8.184, "c": 13.876}, "sites": [["La", "4c", 0, 0, 0], ["La", "16l", 0.1589, 0.6589, 0.1343], ["Ir", "8h", 0.3587, 0.8587, 0], ["Sb", "4a", 0, 0, 0.25]]}}, "notes_on_the_results": {"notes": ["Its moments are too faint for the states to be ranked, so the kind of order isn't decided.", "The relaxed crystal is itself among the listed phases, one from Alexandria.", "DFT often gives a metal weak moments that the real one lacks, so this one's may not be real."]}, "run_times": {"relaxation_and_ground_state": ["The learned potential PET-MAD, first guess at the structure, which DFT may not use (16 atoms): 14 s on 4 vCPUs (AMD EPYC).", "r²SCAN single point, 7 runs (16 atoms): from 28 s (75 k-points, light settings) to 87 s (75 k-points, spin-polarised, light settings) on 4 vCPUs (Intel Xeon), summing to 7.9 min.", "r²SCAN single point, 5 runs (spin-polarised): from 18 s (16 atoms, 75 k-points, light settings) to 31 s (16 atoms, 200 k-points) on 16 vCPUs (AMD EPYC), summing to 1.9 min.", "r²SCAN relaxation (16 atoms, 5×5×5 k-mesh, spin-polarised, 5 steps): 63 s on 16 vCPUs (AMD EPYC).", "r²SCAN single point with band energies (16 atoms, 200 k-points, bands at 61 k-points, spin-polarised): 73 s on 16 vCPUs (AMD EPYC).", "r²SCAN single point with density of states (16 atoms, 75 k-points, 600-point k-mesh for the density of states, spin-polarised): 38 s on 16 vCPUs (AMD EPYC).", "r²SCAN+SOC single point with density of states (16 atoms, 75 k-points, 600-point k-mesh for the density of states): 3.0 min on 16 vCPUs (AMD EPYC).", "Together these used 2.6 vCPU-hours."]}}